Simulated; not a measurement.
{"material": "amorphous SiO₂/largely crystalline HfO₂ with an oxide layer of 75% B and 25% Sm", "family": "dipole layers between amorphous silica and largely crystalline hafnia", "design": {"dopant": "Sm", "codopant": "B", "share": 75}, "added_cations_1e14_per_cm2": {"B": 5.44, "Sm": 1.81}, "method": "Learned potentials made this structure. NEP89 quenched the two films, and PET-MAD relaxed them, and then, with every mass set to 25 u, melted the middle of the stack at 5000 K, held it at 3200 K for 4.5 ps, cooled it to 1400 K in 9 ps and then to 100 K, and relaxed it. r²SCAN in our DFT code at 500 eV (PAW, Γ point, dipole correction) then relaxed it for up to 12 steps, towards 0.12 eV/Å. Atoms tagged 0 stayed where the potentials put them, and those tagged 2 moved as one body. The undoped stacks' and crystalline oxides' values were calculated beforehand in our DFT code, with the same PAW files. A threshold shift is the vacuum step of a blank, which is the same stack with a layer of HfO₂, less this stack's. The learned potential is poor for open 4f shells, so it melted Y in place of Sm, and only the DFT relaxation tells the two apart. There Sm is trivalent, with its 4f electrons held in the core, so their levels are left out of the gap.", "check_against_measurements": "This method missed its check: for six elements, differences between mean shifts were 0.32 V off, where 0.25 was allowed and predicting no change gives 0.44. That supports a large change's direction, and not its size. The other quantities are unchecked. No measured shift was compared for B. No measured shift was compared for Sm.", "limits": "There is no silicon channel, gate metal or fixed charge, and the layer was put at the interface by hand. The potentials have no explicit long-range electrostatics. PET-MAD's energies favour large dipoles more than r²SCAN's do, so it probably exaggerates differences between layers. The slab's free faces can set its gap. The melt's height is fixed by an assumed volume for each oxide, which the added thickness mostly repeats.", "note": "This is one small glass. Its step scatters from glass to glass by 0.6 to 1.2 V, depending on the layer, so only the mean of many is a prediction. A state's shares are as our DFT code divides it among the atoms, and another division would give other shares.", "caution": "Some of these results are doubtful; see the notes after them.", "zero_of_the_shifts": "The blank only adds HfO₂ to HfO₂, which should shift nothing, yet its vacuum step lies 0.26 ± 0.05 V from that of the stack with no layer, for an unknown cause. So the zero of these shifts is unsure by about that much, and those from the blank were mostly more negative than the measured ones. This layer's mean shift is negative from the blank and positive from the stack with no layer, so the calculation doesn't show which way it moves a threshold.", "threshold_shift_of_all_cells_V": {"mean": -0.208, "standard_error": 0.078, "cells": 127, "mean_from_the_stack_with_no_layer": 0.052}, "r2SCAN": {"vacuum_step_hafnia_less_silica_eV": -1.849, "slab_gap_eV": 3.765, "highest_filled_state_shares": {"O": 0.95, "Si": 0.05, "Hf": 0.0, "Sm": 0.0, "B": 0.0}, "lowest_empty_state_shares": {"O": 0.41, "Si": 0.0, "Hf": 0.58, "Sm": 0.0, "B": 0.0}, "threshold_shift_V": 0.26, "largest_force_left_eV_per_angstrom": 0.067, "dopants": {"B": {"effective_coordination_number": 2.89, "oxygen_bond_angstrom": 1.367, "share_of_its_oxygens_on_Si": 0.12, "share_of_its_oxygens_on_Hf": 0.75}, "Sm": {"effective_coordination_number": 5.86, "oxygen_bond_angstrom": 2.38, "share_of_its_oxygens_on_Si": 0.18, "share_of_its_oxygens_on_Hf": 0.64}}, "Si_O_Si_bridges": 45, "oxygens_on_one_Si": 6, "O_O_bonds": 0}, "structure_from_the_learned_potentials": {"cell_angstrom": [10.5, 10.5, 29.0], "elements": "O Si O O Si O O O O O O O Si Si O O Si Si O O Si O O O O O O Si Si O Si Si O Si Si Si O Si O O O Si Si O O O O O Si Si O O Si Si O O O O O O Si O O O O Si O O O O Si O O O O Hf O O Hf O O O O O O O Hf O O O O O O Hf O O O O Hf O O O Hf Hf O O Hf Hf O O O O O O O O Hf O Hf O Hf Hf O Hf O Hf O Hf O Hf Hf O Hf O O Hf O Hf Hf O O Hf O Hf O O Sm B O B O O O O O B O Sm O O B O B B", "tags": "11101010001001110000010010011111101100010101111100010010000101001011001012222211221111222121212211221211112221111112122212222121211121212221121111111111111111111111", "positions_angstrom": [[4.544, 4.457, 10.501], [1.842, 7.761, 12.012], [0.013, 1.586, 10.472], [10.174, 3.996, 5.334], [6.808, 1.769, 12.56], [6.128, 1.006, 5.812], [6.242, 0.561, 11.563], [4.032, 7.667, 8.435], [0.287, 7.834, 7.65], [8.171, 8.088, 7.999], [1.654, 1.727, 15.491], [9.475, 1.37, 5.725], [5.433, 10.312, 6.706], [3.864, 3.344, 9.476], [9.816, 8.409, 9.952], [9.073, 10.146, 11.655], [9.619, 8.668, 8.4], [2.504, 10.096, 6.968], [2.319, 4.42, 5.712], [2.261, 8.677, 6.166], [0.765, 8.012, 6.105], [6.826, 7.068, 10.006], [1.303, 0.606, 6.595], [10.314, 9.224, 5.495], [8.339, 7.565, 12.043], [5.412, 8.695, 6.389], [7.575, 3.194, 5.636], [2.809, 5.488, 13.686], [5.207, 9.82, 11.758], [4.896, 2.026, 9.609], [6.822, 7.169, 11.61], [9.06, 1.117, 10.964], [10.376, 4.117, 9.871], [4.936, 7.294, 7.131], [5.214, 4.5, 11.978], [0.821, 3.037, 10.686], [6.409, 2.52, 7.938], [6.594, 1.3, 8.999], [6.242, 6.45, 7.578], [2.346, 2.958, 10.056], [8.523, 5.543, 8.558], [9.476, 8.588, 11.512], [10.264, 0.127, 6.379], [8.004, 1.178, 9.699], [0.724, 3.31, 12.261], [2.69, 8.68, 13.021], [6.258, 5.753, 12.147], [5.899, 8.4, 12.118], [9.132, 2.937, 6.042], [0.816, 5.0, 5.966], [6.099, 10.469, 8.189], [2.319, 7.954, 10.477], [6.217, 2.586, 6.313], [9.75, 4.507, 8.432], [2.03, 6.229, 12.472], [9.269, 3.171, 7.646], [0.504, 5.069, 7.564], [4.152, 6.164, 6.255], [0.719, 6.55, 5.402], [4.362, 9.558, 10.412], [3.755, 4.588, 6.485], [4.063, 4.657, 13.101], [2.544, 9.824, 8.56], [3.454, 4.271, 8.049], [0.325, 8.219, 12.284], [7.463, 6.754, 8.571], [5.983, 3.123, 12.333], [8.366, 2.071, 12.097], [3.888, 0.28, 6.565], [4.923, 3.544, 5.987], [3.331, 8.727, 9.466], [9.679, 10.195, 7.842], [9.368, 0.597, 20.11], [2.854, 2.461, 21.646], [0.129, 2.453, 21.841], [4.259, 7.702, 22.136], [2.887, 0.704, 23.597], [8.138, 0.705, 23.597], [10.069, 4.57, 18.278], [3.194, 6.042, 17.55], [0.122, 5.949, 21.845], [8.132, 4.204, 23.612], [4.098, 4.334, 19.856], [4.338, 2.203, 16.053], [8.671, 0.824, 17.633], [1.421, 4.608, 19.22], [9.506, 4.2, 22.136], [2.883, 4.201, 23.607], [0.448, 0.698, 23.656], [8.987, 4.246, 20.002], [2.846, 5.947, 21.649], [1.129, 10.322, 17.218], [8.096, 5.947, 21.651], [7.783, 6.316, 19.55], [8.105, 2.463, 21.651], [0.129, 9.448, 21.837], [4.159, 0.353, 20.005], [4.112, 7.874, 19.941], [1.596, 2.452, 23.228], [8.135, 7.7, 23.602], [1.412, 0.592, 20.027], [5.694, 7.707, 23.666], [3.334, 7.695, 16.348], [8.626, 9.42, 19.248], [6.653, 2.638, 16.336], [6.914, 8.234, 19.09], [4.259, 4.204, 22.136], [6.847, 2.455, 23.233], [5.375, 9.452, 21.844], [6.275, 5.024, 19.146], [4.898, 3.712, 17.693], [9.227, 7.707, 20.108], [8.361, 3.438, 17.643], [6.822, 1.214, 14.048], [5.93, 10.295, 16.994], [0.444, 7.701, 23.661], [1.784, 2.448, 19.759], [5.698, 0.704, 23.659], [9.51, 7.698, 22.133], [5.692, 4.204, 23.665], [5.435, 9.692, 18.972], [4.264, 0.706, 22.132], [2.883, 7.7, 23.604], [6.842, 5.953, 23.236], [5.38, 2.456, 21.843], [3.021, 0.648, 16.432], [5.372, 5.955, 21.85], [2.729, 6.236, 19.517], [2.853, 9.451, 21.648], [2.454, 9.49, 19.64], [7.627, 0.646, 15.742], [8.445, 3.916, 15.258], [1.595, 9.448, 23.228], [1.512, 7.739, 19.492], [8.105, 9.451, 21.649], [8.306, 2.094, 19.381], [0.441, 4.199, 23.662], [9.516, 0.7, 22.131], [6.845, 9.452, 23.23], [10.399, 2.469, 18.868], [7.297, 9.194, 15.503], [1.591, 5.948, 23.232], [6.893, 0.516, 19.429], [0.061, 1.562, 16.961], [5.345, 8.033, 16.456], [0.413, 3.67, 16.623], [10.466, 3.247, 14.249], [5.136, 4.372, 18.943], [1.342, 8.051, 16.604], [5.344, 2.836, 16.712], [3.371, 6.565, 14.766], [3.333, 9.619, 15.094], [9.486, 1.352, 15.263], [2.474, 2.099, 17.957], [1.871, 4.498, 14.562], [7.879, 3.484, 16.351], [9.846, 8.893, 17.75], [2.645, 3.936, 16.556], [8.912, 6.097, 18.002], [4.364, 10.298, 13.071], [3.446, 9.536, 13.717], [3.522, 9.556, 17.835], [0.554, 8.987, 17.166], [6.176, 9.07, 16.267]]}, "structure_after_r2SCAN": {"cell_angstrom": [10.5, 10.5, 29.0], "elements": "O Si O O Si O O O O O O O Si Si O O Si Si O O Si O O O O O O Si Si O Si Si O Si Si Si O Si O O O Si Si O O O O O Si Si O O Si Si O O O O O O Si O O O O Si O O O O Si O O O O Hf O O Hf O O O O O O O Hf O O O O O O Hf O O O O Hf O O O Hf Hf O O Hf Hf O O O O O O O O Hf O Hf O Hf Hf O Hf O Hf O Hf O Hf Hf O Hf O O Hf O Hf Hf O O Hf O Hf O O Sm B O B O O O O O B O Sm O O B O B B", "tags": "11101010001001110000010010011111101100010101111100010010000101001011001012222211221111222121212211221211112221111112122212222121211121212221121111111111111111111111", "positions_angstrom": [[4.595, 4.434, 10.475], [1.88, 7.787, 12.036], [0.045, 1.573, 10.425], [10.174, 3.996, 5.334], [6.877, 1.762, 12.556], [6.128, 1.006, 5.812], [6.303, 0.55, 11.576], [4.032, 7.667, 8.435], [0.287, 7.834, 7.65], [8.171, 8.088, 7.999], [1.818, 1.666, 15.493], [9.475, 1.37, 5.725], [5.433, 10.312, 6.706], [3.9, 3.326, 9.454], [9.826, 8.399, 9.95], [9.127, 10.149, 11.647], [9.619, 8.668, 8.4], [2.504, 10.096, 6.968], [2.319, 4.42, 5.712], [2.261, 8.677, 6.166], [0.765, 8.012, 6.105], [6.834, 7.09, 10.005], [1.303, 0.606, 6.595], [10.314, 9.224, 5.495], [8.348, 7.579, 12.047], [5.412, 8.695, 6.389], [7.575, 3.194, 5.636], [2.893, 5.477, 13.657], [5.24, 9.828, 11.725], [4.94, 2.003, 9.621], [6.834, 7.179, 11.607], [9.096, 1.109, 10.928], [10.389, 4.104, 9.858], [4.936, 7.294, 7.131], [5.274, 4.48, 11.946], [0.868, 3.014, 10.617], [6.409, 2.52, 7.938], [6.594, 1.3, 8.999], [6.242, 6.45, 7.578], [2.385, 2.918, 9.992], [8.523, 5.543, 8.558], [9.501, 8.582, 11.509], [10.264, 0.127, 6.379], [8.012, 1.169, 9.691], [0.841, 3.309, 12.181], [2.665, 8.698, 13.103], [6.295, 5.75, 12.13], [5.895, 8.397, 12.124], [9.132, 2.937, 6.042], [0.816, 5.0, 5.966], [6.099, 10.469, 8.189], [2.365, 8.008, 10.513], [6.217, 2.586, 6.313], [9.75, 4.507, 8.432], [2.128, 6.255, 12.464], [9.269, 3.171, 7.646], [0.504, 5.069, 7.564], [4.152, 6.164, 6.255], [0.719, 6.55, 5.402], [4.432, 9.567, 10.36], [3.755, 4.588, 6.485], [4.122, 4.619, 13.068], [2.544, 9.824, 8.56], [3.454, 4.271, 8.049], [0.342, 8.184, 12.286], [7.463, 6.754, 8.571], [6.064, 3.119, 12.306], [8.435, 2.064, 12.082], [3.888, 0.28, 6.565], [4.923, 3.544, 5.987], [3.357, 8.744, 9.459], [9.679, 10.195, 7.842], [9.57, 0.604, 20.076], [3.069, 2.492, 21.613], [0.344, 2.484, 21.808], [4.474, 7.734, 22.103], [3.102, 0.735, 23.564], [8.353, 0.736, 23.564], [10.242, 4.568, 18.233], [3.453, 6.141, 17.563], [0.337, 5.98, 21.812], [8.347, 4.235, 23.578], [4.3, 4.372, 19.839], [4.502, 2.224, 16.061], [8.853, 0.835, 17.616], [1.644, 4.65, 19.081], [9.72, 4.231, 22.103], [3.098, 4.232, 23.573], [0.663, 0.729, 23.622], [9.214, 4.306, 19.983], [3.061, 5.978, 21.616], [1.348, 10.33, 17.339], [8.311, 5.978, 21.618], [8.011, 6.334, 19.513], [8.32, 2.494, 21.617], [0.344, 9.479, 21.804], [4.365, 0.365, 19.963], [4.324, 7.912, 19.919], [1.811, 2.483, 23.195], [8.35, 7.732, 23.568], [1.622, 0.638, 20.078], [5.909, 7.738, 23.633], [3.534, 7.731, 16.296], [8.817, 9.447, 19.202], [6.81, 2.577, 16.399], [7.122, 8.235, 19.047], [4.474, 4.235, 22.102], [7.062, 2.486, 23.2], [5.59, 9.483, 21.811], [6.481, 5.054, 19.142], [5.099, 3.751, 17.685], [9.438, 7.743, 20.069], [8.498, 3.452, 17.679], [6.913, 1.236, 14.057], [6.16, 10.253, 16.978], [0.659, 7.732, 23.628], [1.953, 2.481, 19.744], [5.913, 0.735, 23.625], [9.725, 7.73, 22.1], [5.906, 4.235, 23.632], [5.634, 9.676, 18.947], [4.479, 0.737, 22.099], [3.098, 7.731, 23.57], [7.057, 5.984, 23.203], [5.595, 2.487, 21.81], [3.202, 0.672, 16.44], [5.587, 5.986, 21.817], [2.934, 6.295, 19.498], [3.068, 9.482, 21.615], [2.647, 9.552, 19.599], [7.797, 0.645, 15.713], [8.505, 3.909, 15.288], [1.81, 9.479, 23.195], [1.718, 7.788, 19.479], [8.32, 9.482, 21.616], [8.484, 2.092, 19.366], [0.656, 4.23, 23.629], [9.73, 0.731, 22.098], [7.06, 9.483, 23.197], [10.578, 2.48, 18.846], [7.493, 9.2, 15.421], [1.806, 5.979, 23.199], [7.088, 0.524, 19.412], [0.242, 1.544, 16.94], [5.543, 8.02, 16.343], [0.532, 3.625, 16.59], [10.502, 3.253, 14.182], [5.338, 4.413, 18.931], [1.543, 8.098, 16.564], [5.509, 2.836, 16.731], [3.484, 6.5, 14.777], [3.502, 9.65, 15.085], [9.657, 1.3, 15.242], [2.651, 2.105, 17.962], [1.938, 4.499, 14.519], [7.997, 3.465, 16.4], [10.018, 8.905, 17.69], [2.812, 4.037, 16.564], [9.116, 6.114, 17.952], [4.345, 10.331, 12.987], [3.49, 9.565, 13.705], [3.75, 9.54, 17.803], [0.754, 9.004, 17.17], [6.386, 9.052, 16.201]]}, "notes_on_the_results": {"known_limit": "Where our DFT code holds a lanthanide's 4f shell in the core, it uses pslibrary's PAW files with an added f projector. That projector was set by agreement with VASP, so a repeat in VASP isn't wholly independent. "}, "run_times": ["melt and quench of 2 cells with the learned potential PET-MAD, 64 runs (164 atoms): 2,184 to 7,458 s each on 4 vCPUs (AMD EPYC, Intel Xeon).", "r²SCAN relaxation in our DFT code, 128 runs (164 atoms): 127 to 865 s each on 16 vCPUs (AMD EPYC, Intel Xeon).", "HSE06 single point in our DFT code, 4 runs (164 atoms): 640 to 742 s each on 16 vCPUs (AMD EPYC, Intel Xeon)."]}